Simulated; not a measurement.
{"formula": "Cu2Au3Ga2", "space_group": "C2/m", "property": "relaxed structure and formation energy", "method": {"name": "r²SCAN", "program": "dft", "known_error": "On alloys and other crystals with few anions or none in our tests, it missed measured formation enthalpies by 0.05 eV per atom and volumes by 1.5% on average. Its competing phases and elements may have used any of our builds. Put on one zero, their energies agreed within 0.13 meV per atom in nine of ten, but about one magnetic run in fifty ended in another state."}, "notes": ["The values with spin–orbit coupling rest on a further run, with no atom moved. All the others leave it out.", "The hull is built from a list of measured and predicted phases of these elements, in the same method. Most of those were relaxed by a learned potential and then loosely by DFT, which in a few left the potential's cell as it was.", "In our tests the cohesive energies of 22 transition metals missed by 0.4 eV per atom on average, and a compound carries its elements' errors in proportion.", "The states at the Fermi level are averaged over about 0.1 eV.", "A label such as Au1 counts that element's sites, in the structure's order.", "The formation energy is relative to fcc Cu, fcc Au and α-Ga.", "Our list of phases has no other structure of this formula, so none was compared."], "structure": {"cell": {"a": 11.216, "b": 3.205, "c": 6.355, "beta": 108.37}, "sites": [["Cu", "4i", 0.4264, 0, 0.2863], ["Au", "2a", 0, 0, 0], ["Au", "4i", 0.2756, 0, 0.8233], ["Ga", "4i", 0.1156, 0, 0.4275]], "relaxed_in": "r²SCAN", "before_relaxation": {"source": "a calculated one from the Alexandria database", "space_group": "C2/m", "cell": {"a": 10.765, "b": 3.455, "c": 6.358, "beta": 106.93}, "sites": [["Cu", "4i", 0.4295, 0, 0.2904], ["Au", "2a", 0, 0, 0], ["Au", "4i", 0.2759, 0, 0.829], ["Ga", "4i", 0.1197, 0, 0.4286]]}}, "values": {"formation_energy_eV_per_atom": -0.081, "energy_above_hull_meV_per_atom": 63, "cohesive_energy_eV_per_atom": 3.47, "band_gap_eV": 0.0, "states_at_fermi_level_per_eV_per_atom": 0.28, "unenhanced_sommerfeld_coefficient_mJ_per_K2_per_mol_of_atoms": 0.66, "density_g_per_cm3": 13.13, "volume_Å3_per_atom": 15.49, "magnetic_order": "none", "formation_energy_with_spin_orbit_eV_per_atom": -0.087, "band_gap_with_spin_orbit_eV": 0.0, "states_at_fermi_level_with_spin_orbit_per_eV_per_atom": 0.29, "dimensions_of_bonding": 3, "is_polar": false, "nearest_neighbours_Å": {"Cu–Ga": 2.58, "Au–Ga": 2.59}, "neighbours": {"Cu": "4 Ga at 2.58 Å, 5 Au (2 at 2.68, 2 at 2.74 and 1 at 2.89 Å) and 1 Cu at 2.70 Å", "Au1": "2 Ga at 2.62 Å, 4 Cu at 2.74 Å and 6 Au (4 at 2.90 and 2 at 3.21 Å)", "Au2": "3 Ga (1 at 2.59 and 2 at 2.80 Å), 3 Cu (2 at 2.68 and 1 at 2.89 Å) and 6 Au (2 at 2.90, 2 at 2.96 and 2 at 3.21 Å)", "Ga": "4 Cu at 2.58 Å, 4 Au (1 at 2.59, 1 at 2.62 and 2 at 2.80 Å) and 5 Ga (1 at 3.01, 2 at 3.21 and 2 at 3.28 Å)"}, "lowest_mixture_of_other_formulas": [{"formula": "AuGa", "space_group": "Pnma", "share_of_atoms": 0.571, "formation_energy_eV_per_atom": -0.219, "structure_is_from": "the Materials Project"}, {"formula": "Cu3Au", "space_group": "Pm-3m", "share_of_atoms": 0.286, "formation_energy_eV_per_atom": -0.041, "structure_is_from": "the Materials Project"}, {"formula": "CuAu", "space_group": "P4/mmm", "share_of_atoms": 0.143, "formation_energy_eV_per_atom": -0.055, "structure_is_from": "the Materials Project"}], "energy_above_that_mixture_meV_per_atom": 63}, "notes_on_the_results": {"notes": ["DFT reaches this structure both by itself and after a learned potential has taken the relaxation's first steps. No distortion of lower symmetry was looked for, except any that an order of spins or orbitals brings, so the crystal may be unstable against one.", "No lower state came from starting with parallel spins."]}, "run_times": {"relaxation_and_ground_state": ["The learned potential PET-MAD, first guess at the structure, which DFT may not use (7 atoms): 15 s on 4 vCPUs (AMD EPYC).", "r²SCAN single point, 5 runs (7 atoms): from 11 s (100 k-points, spin-polarised) to 18 s (288 k-points, spin-polarised, light settings) on 4 vCPUs (AMD EPYC), summing to 71 s.", "r²SCAN single point (7 atoms, 864 k-points): 8 s on 16 vCPUs (AMD EPYC).", "r²SCAN relaxation, 2 runs (7 atoms): 17 s (432 k-points, 9 steps) and 22 s (864 k-points, 7 steps) on 16 vCPUs (AMD EPYC).", "r²SCAN relaxation, 2 runs (7 atoms, 144 k-points): 11 s (2 steps) and 22 s (8 steps) on 4 vCPUs (AMD EPYC).", "r²SCAN single point with band energies (7 atoms, 432 k-points, bands at 516 k-points): 13 s on 16 vCPUs (AMD EPYC).", "r²SCAN single point with density of states (7 atoms, 200 k-points, 1,600-point k-mesh for the density of states): 13 s on 16 vCPUs (AMD EPYC).", "r²SCAN+SOC single point with density of states (7 atoms, 200 k-points, 1,600-point k-mesh for the density of states): 33 s on 16 vCPUs (AMD EPYC).", "Together these used 36 vCPU-minutes."]}}